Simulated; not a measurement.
{"defect": "Ga in place of As (an antisite)", "place": "7.3 Å into the GaAs from interface 1, the upper (110) face of GaAs under HfO₂", "stack": "HfO₂ on GaAs(110)", "series": ["Ga on the As site of GaAs in a stack of HfO₂ on GaAs(110), by its depth at interface 1, the upper (110) face of GaAs under HfO₂"], "model": "The clean cell has 217 atoms and is 11.3 × 12.0 Å in the plane. It repeats 16 Å of GaAs and 11 Å of amorphous HfO₂, with no vacuum. The cell is a periodic stack of 16 Å of GaAs(110), at its own r²SCAN lattice in the plane, and 11 Å of amorphous HfO₂, of about 9.7 g/cm³. The channel's two faces have 10 As–Hf, 10 Ga–O, 2 Ga–H and 2 As–H bonds. The film has just enough oxygen to close every shell. The learned potentials NEP89 and PET-MAD melted the film and cooled it over about 160 ps, with restraints that kept the faces' chosen bonds, the layers and a small dipole, and kept it from crystallising. It was chosen from several such quenches for a clean gap and a weak field in the channel, in r²SCAN. r²SCAN made and undid 12 defects in it, to let it settle, and relaxed its atoms and its period. A real interface has many local structures, and this is only one model. Its faces' As was allowed to bond to the film's metal but not to O, which sets a large dipole. One As atom there is threefold. In HSE06 the film's bands, and probably its defects' levels with them, lie 1.1 eV lower against the channel than on a cation-terminated (001) face, and the barrier for electrons is 1.0 eV in place of 2.1.", "method": "Plane-wave PAW DFT in our DFT code, with waves that fade out about a cutoff of 510 eV and end at 561, the one k-point (¼, ¼, ¼) and 0.01 eV of Gaussian smearing. The meta-GGA r²SCAN and the screened hybrid HSE06 each relaxed all the atoms, at a fixed lattice. The learned potential PET-MAD, which knows no charge, relaxed 46 starts near this site and proposed 10 forms. Rough neutral single points, and then the relaxed states' orbitals, suggested which charges could be stable with the Fermi level between about -0.2 and 1.5 eV on HSE06's scale below. No charge past ±4 was tried, nor past ±2 in a cell that differs from the clean one only by an O atom or an added H. r²SCAN relaxed the likeliest forms, and some that were built by rule, with the charge +4, +3, +2, +1, 0, −1 or −2. In each charge that it held, it also relaxed any new form among the lowest two that another learned potential found from those forms and 32 or more distortions. That search had two rounds, whose starts and forms are counted together, repeats included. The second had more and other distortions, and handed up to twice as many forms to r²SCAN. HSE06 relaxed the lowest of them and further starts, with the charge +2, +1, 0, −1 or −2. Each charge's lowest state was then solved again, in every functional, with a free spin and a search for lower electronic states. A charge counts only if it stays at the defect. Its periodic images are removed by this study's own solution of Komsa and Pasquarello's model, with a Gaussian charge and a fitted dipole between layers of calculated permittivity, lined up at the far atoms. As a check, HSE06 relaxed each state again in a cell of twice the area, without that search. A layer's band edges are calculated apart, in the same functional on a k-mesh, and lined up by the potential at its inner atoms. They are the bulk material's, and lack a thin layer's confinement, though a monolayer's are those of the lone sheet. A crystal's have r²SCAN's shift from spin–orbit coupling, which nothing else has, and a glass's lie in the tails of its bands. No energy has vibrations or temperature.", "known_errors": "Against 10 measured levels of dangling bonds at Si and SiC under SiO₂, HSE06 was 0.58 eV off on average (28% of the gap). That failed our check, as it did no better between like cases than predicting no change. On Si its +1/0 levels were on average 0.31 eV too low (28%), and its 0/−1 levels 0.13 eV too high (12%). On SiC those of a C adatom over a second-layer C, which may not be the measured centre, were 2.01 eV too high (62%). Against 46 measured levels of main-group defects in bulk crystals, placed in the middle of such stacks' channels, HSE06 gave a value for 43, and was 0.13 eV off on average (7% of the gap). That missed our marks, but beat predicting no change between like cases. Against 24 measured levels of transition metals placed likewise, HSE06 was 0.18 eV off on average (13% of the gap). That passed our check. Against 9 measured levels in insulators, which are less surely assigned, HSE06 gave a value for 7, and was 0.54 eV off on average (8% of the insulator's calculated gap), mostly too low. That missed our marks, but beat predicting no change between like cases. Against 36 measured valence offsets at insulators, HSE06 was 0.73 eV off on average (36% of their size), mostly too low. That missed our marks, but beat predicting no change between like cases. HSE06's isotropic hyperfine couplings were a median of 22% from 9 measured ones. That missed our marks, but beat predicting no change between like cases. This stack's HSE06 barrier for holes from GaAs into amorphous HfO₂, as a mean over its interfaces, is 0.92 eV (38%) over the median of 3 laboratories' measurements, which span 0.8 eV. This stack's HSE06 barrier for electrons from the valence edge of GaAs into amorphous HfO₂, as a mean over its interfaces, is 1.04 eV (32%) under one laboratory's measurement. A 4×4 k-mesh moved r²SCAN's formation energies of seven defects by up to 0.03 eV (about 1%) in a stack on Si that is 12 Å wide, and a Si vacancy's by 0.18 eV (about 5%) in one of 11 Å. The search for forms had one round unless the method says two, and it can miss a lower one, above all in a glass. After one round, a harder search put some charge over 0.1 eV lower in r²SCAN in 18 of 70 random defects, by 0.55 eV on average (19% of those formation energies) and up to 1.3. After two, a third round did so in 8 of 50 others, by 0.47 eV on average (23% of those formation energies) and up to 1.0. A state with fewer than two unpaired electrons had our DFT code's light search for lower electronic states, and its standard one lowered none of 180 such states. In 139 defects, VASP's r²SCAN levels on the same structures differed by 0.02 eV on average (0.8% of the first layer's HSE06 gap).", "notes": ["At a level outside the gap of GaAs, one of the two charges would in time give its carrier to those bands. It stays at the defect here, since this thin cell's gap is wider or its own atoms hold it."], "conventions": "Edges, levels and orbitals count from each functional's own valence edge of GaAs, where that layer comes nearest to the defect. A formation energy has the Fermi level there, and exchanges atoms with α-Ga and grey As. A solid element has its r²SCAN structure, with rVV10 for As, a dense k-mesh, and no spin unless it's Cr, Mn, Fe, Co or Ni. A hybrid's energy for a metal is a doubtful zero, as the program often warned there of an unstable state, and its search lowered Co and Ni by 0.1 to 0.3 eV an atom. Atoms keep their numbers in the clean stack. The near atoms' places count from the defect's centre, with z across the layers. Each is at its periodic image nearest that, so a bond may cross the cell's edge. An IAO charge is an atom's charge in our DFT code's intrinsic atomic orbitals. A distortion includes any shift of whole layers against each other, which so small a cell can exaggerate.", "the_site_in_the_clean_stack_in_HSE06": {"atoms": [{"atom": "As57", "bonds_angstrom": ["Ga 2.446", "Ga 2.451", "Ga 2.459", "Ga 2.459"], "bond_angles_degrees": [107.4, 108.3, 108.9, 109.7, 109.7, 112.8], "iao_charge": -0.08}]}, "band_edges_eV": {"HSE06": {"GaAs": {"valence": 0.0, "conduction": 1.25}, "amorphous HfO₂": {"valence": -3.4, "conduction": 2.16}}, "HISS": {"GaAs": {"valence": 0.0, "conduction": 1.62}, "amorphous HfO₂": {"valence": -3.85, "conduction": 2.51}}, "TASK": {"GaAs": {"valence": 0.0, "conduction": 1.56}, "amorphous HfO₂": {"valence": -3.04, "conduction": 2.28}}, "r²SCAN": {"GaAs": {"valence": 0.0, "conduction": 0.85}, "amorphous HfO₂": {"valence": -2.85, "conduction": 1.59}}, "G₀W₀ from HSE06, in the bulk crystal, on HSE06's scale, with no like correction to the defect's levels": {"known_error": "G₀W₀'s edges aren't shown to be better than the hybrids'. It has no vertex terms or vibrations, its gap of Si is 1.41 eV, or 26% over the 1.12 measured at room temperature, and a start from r²SCAN made seven crystals' gaps 6 to 15% narrower.", "GaAs": {"valence": -0.58, "conduction": 0.91}}}, "lowest held charges as the Fermi level rises through the gap of GaAs": {"HSE06": ["0", "−1", "−2"], "HISS": ["+1", "0", "−1", "−2"], "TASK": ["0", "−1", "−2"], "r²SCAN": ["0", "−1", "−2"]}, "charge_transition_levels": [{"charges": "+2/+1", "eV": {"HSE06": -0.37, "HISS": -0.19, "TASK": -0.68, "r²SCAN": -0.66}, "against GaAs": {"under the valence edge": ["HSE06", "HISS", "TASK", "r²SCAN"]}, "in_HSE06": {"both_charges_can_be_the_lowest": true, "note": "The two charges differ in their bonds, so the distortion and any relaxation energy include that rebonding, which may have a barrier.", "from the edges of GaAs, eV": {"over_valence": -0.37, "under_conduction": 1.62}, "from the edges of amorphous HfO₂, eV": {"over_valence": 3.03, "under_conduction": 2.52}, "at the fixed atoms of charge +2": {"vertical_level_eV": 0.19, "relaxation_energy_eV": 0.56}, "eV in a cell of twice the area": -0.31}}, {"charges": "+1/0", "eV": {"HSE06": 0.0, "HISS": 0.11, "TASK": -0.1, "r²SCAN": -0.13}, "against GaAs": {"in the gap": ["HSE06", "HISS"], "under the valence edge": ["TASK", "r²SCAN"]}, "in_HSE06": {"both_charges_can_be_the_lowest": true, "from the edges of GaAs, eV": {"over_valence": 0.0, "under_conduction": 1.25}, "from the edges of amorphous HfO₂, eV": {"over_valence": 3.39, "under_conduction": 2.16}, "at the fixed atoms of charge +1": {"vertical_level_eV": 0.22, "relaxation_energy_eV": 0.23}, "eV in a cell of twice the area": -0.04}}, {"charges": "0/−1", "eV": {"HSE06": 0.37, "HISS": 0.46, "TASK": 0.25, "r²SCAN": 0.17}, "against GaAs": {"in the gap": ["HSE06", "HISS", "TASK", "r²SCAN"]}, "in_HSE06": {"both_charges_can_be_the_lowest": true, "from the edges of GaAs, eV": {"over_valence": 0.37, "under_conduction": 0.88}, "from the edges of amorphous HfO₂, eV": {"over_valence": 3.77, "under_conduction": 1.78}, "at the fixed atoms of charge 0": {"vertical_level_eV": 0.63, "relaxation_energy_eV": 0.25}, "at the fixed atoms of charge −1": {"vertical_level_eV": 0.18, "relaxation_energy_eV": 0.19}, "eV in a cell of twice the area": 0.38}}, {"charges": "−1/−2", "eV": {"HSE06": 0.67, "HISS": 0.83, "TASK": 0.64, "r²SCAN": 0.47}, "against GaAs": {"in the gap": ["HSE06", "HISS", "TASK", "r²SCAN"]}, "in_HSE06": {"both_charges_can_be_the_lowest": true, "mass_weighted_distortion_angstrom_root_u": 3.1, "from the edges of GaAs, eV": {"over_valence": 0.67, "under_conduction": 0.58}, "from the edges of amorphous HfO₂, eV": {"over_valence": 4.07, "under_conduction": 1.49}, "at the fixed atoms of charge −1": {"vertical_level_eV": 0.92, "relaxation_energy_eV": 0.25}, "at the fixed atoms of charge −2": {"vertical_level_eV": 0.45, "relaxation_energy_eV": 0.22}, "eV in a cell of twice the area": 0.66}}], "U = E(q+1) + E(q−1) − 2E(q), in eV, by q": {"+1": {"HSE06": 0.36, "HISS": 0.3, "TASK": 0.58, "r²SCAN": 0.53}, "0": {"HSE06": 0.38, "HISS": 0.35, "TASK": 0.35, "r²SCAN": 0.3}, "−1": {"HSE06": 0.3, "HISS": 0.37, "TASK": 0.38, "r²SCAN": 0.3}}, "charge_states": [{"charge": "+2", "formation_energy_eV": {"HSE06": 3.05, "HISS": 3.03, "r²SCAN": 3.24}, "in_HSE06": {"net_spin_moment_mu_B": 0, "atoms": [{"atom": "Ga218", "bonds_angstrom": {"Ga58": 2.428, "Ga46": 2.454}, "bond_angles_degrees": [134.2], "iao_charge": 0.15}], "new_bonds_angstrom": {"Ga46–Ga218": 2.45, "Ga58–Ga218": 2.43}, "largest_move_of_a_host_atom_angstrom": {"within 5 Å": 0.48, "beyond": 0.11}, "localised_orbitals": [{"eV": 0.19, "spin": "both", "filling": 0.0, "share_on_the_near_atoms": 0.67, "largest_shares": {"Ga218": 0.24, "Ga67": 0.16, "As79": 0.06, "Ga46": 0.04}}, {"eV": 0.33, "spin": "both", "filling": 0.0, "share_on_the_near_atoms": 0.72, "largest_shares": {"Ga218": 0.27, "Ga56": 0.2, "As60": 0.04, "As45": 0.04}}], "included_correction_for_periodic_images_eV": 0.25, "near_atoms_angstrom": {"Ga218": [-0.04, -0.43, -0.03], "Ga46": [-1.58, 0.03, -1.88], "Ga58": [1.56, -2.19, 0.45], "Ga56": [1.65, 2.29, 0.13], "Ga67": [-1.7, -0.12, 2.43], "As31": [-0.11, -0.1, -3.85], "As47": [2.78, -2.1, -1.7], "As45": [2.79, 1.88, -1.94], "As79": [0.18, -0.12, 3.93], "As55": [-0.11, 3.93, 0.23], "As41": [-2.9, -2.06, -1.79], "As39": [-2.96, 1.98, -1.78], "As68": [2.87, 1.91, 2.17], "As60": [-0.03, -4.09, 0.27], "As62": [-2.94, 1.93, 2.25], "As64": [-2.98, -2.15, 2.25], "As70": [2.96, -2.19, 2.4]}}, "change of HSE06's formation energy in a cell of twice the area, eV": -0.05}, {"charge": "+1", "formation_energy_eV": {"HSE06": 2.68, "HISS": 2.85, "r²SCAN": 2.58}, "in_HSE06": {"net_spin_moment_mu_B": 1, "atoms": [{"atom": "Ga218", "bonds_angstrom": {"Ga56": 2.402, "Ga46": 2.547, "Ga67": 2.594, "Ga58": 2.645}, "bond_angles_degrees": [96.8, 104.2, 112.0, 112.8, 113.1, 116.8], "iao_charge": -0.07}], "new_bonds_angstrom": {"Ga46–Ga218": 2.55, "Ga56–Ga218": 2.4, "Ga58–Ga218": 2.65, "Ga67–Ga218": 2.59}, "largest_move_of_a_host_atom_angstrom": {"within 5 Å": 0.2, "beyond": 0.09}, "hirshfeld_spins": {"Ga218": 0.24, "Ga46": 0.17, "Ga58": 0.07, "As39": 0.06}, "hyperfine_couplings_MHz": [{"atom": "Ga46", "isotope": "Ga-69", "isotropic": 197.2, "principal_values": [137.0, 138.6, 316.0]}, {"atom": "Ga218", "isotope": "Ga-69", "isotropic": -79.1, "principal_values": [-170.5, -141.5, 74.7]}, {"atom": "Ga58", "isotope": "Ga-69", "isotropic": 60.0, "principal_values": [39.9, 40.7, 99.2]}, {"atom": "As79", "isotope": "As-75", "isotropic": 50.3, "principal_values": [33.4, 37.2, 80.3]}], "localised_orbitals": [{"eV": 0.23, "spin": "up", "filling": 0.0, "share_on_the_near_atoms": 0.68, "largest_shares": {"Ga218": 0.18, "Ga67": 0.11, "Ga58": 0.09, "As62": 0.07}}, {"eV": 0.23, "spin": "down", "filling": 0.0, "share_on_the_near_atoms": 0.69, "largest_shares": {"Ga218": 0.19, "Ga46": 0.12, "Ga58": 0.09, "As39": 0.05}}, {"eV": 0.37, "spin": "down", "filling": 0.0, "share_on_the_near_atoms": 0.71, "largest_shares": {"Ga218": 0.2, "Ga67": 0.11, "Ga58": 0.07, "As62": 0.05}}], "included_correction_for_periodic_images_eV": 0.06, "near_atoms_angstrom": {"Ga218": [0.02, 0.0, 0.11], "Ga56": [1.44, 1.94, 0.09], "Ga46": [-1.57, -0.09, -1.88], "Ga58": [1.4, -2.23, 0.42], "Ga67": [-1.52, -0.3, 2.17], "As47": [2.71, -2.01, -1.66], "As31": [-0.09, -0.07, -3.83], "As39": [-2.9, 1.94, -1.73], "As55": [-0.04, 3.92, 0.24], "As45": [2.83, 1.99, -1.91], "As79": [0.15, -0.12, 3.96], "As41": [-2.94, -2.1, -1.78], "As62": [-2.84, 1.82, 2.22], "As68": [2.86, 1.97, 2.11], "As60": [-0.09, -4.12, 0.28], "As70": [2.87, -2.13, 2.36], "As64": [-3.02, -2.18, 2.29]}}, "change of HSE06's formation energy in a cell of twice the area, eV": 0.01}, {"charge": "0", "formation_energy_eV": {"HSE06": 2.68, "HISS": 2.96, "r²SCAN": 2.45}, "in_HSE06": {"net_spin_moment_mu_B": 0, "atoms": [{"atom": "Ga218", "bonds_angstrom": {"Ga46": 2.389, "Ga56": 2.39, "Ga58": 2.567, "Ga67": 2.588}, "bond_angles_degrees": [89.5, 107.4, 110.4, 112.6, 116.1, 117.7], "iao_charge": -0.17}], "new_bonds_angstrom": {"Ga46–Ga218": 2.39, "Ga56–Ga218": 2.39, "Ga58–Ga218": 2.57, "Ga67–Ga218": 2.59}, "largest_move_of_a_host_atom_angstrom": {"within 5 Å": 0.26, "beyond": 0.12}, "localised_orbitals": [{"eV": 0.59, "spin": "both", "filling": 0.0, "share_on_the_near_atoms": 0.69, "largest_shares": {"Ga218": 0.18, "Ga67": 0.12, "Ga58": 0.1, "As47": 0.07}}], "included_correction_for_periodic_images_eV": 0.0, "near_atoms_angstrom": {"Ga218": [0.0, 0.0, 0.0], "Ga46": [-1.52, -0.06, -1.85], "Ga56": [1.43, 1.91, 0.13], "Ga58": [1.32, -2.14, 0.53], "Ga67": [-1.39, -0.35, 2.16], "As47": [2.64, -1.97, -1.62], "As31": [-0.14, -0.06, -3.89], "As55": [-0.04, 3.91, 0.23], "As45": [2.8, 2.0, -1.9], "As39": [-2.93, 1.94, -1.79], "As62": [-2.79, 1.76, 2.19], "As41": [-2.95, -2.06, -1.81], "As79": [0.18, -0.14, 4.02], "As68": [2.87, 1.97, 2.13], "As60": [-0.09, -4.11, 0.28], "As70": [2.89, -2.14, 2.39], "As64": [-2.99, -2.18, 2.27]}}, "change of HSE06's formation energy in a cell of twice the area, eV": -0.02, "higher_forms_without_the_electronic_search": {"HSE06": [{"eV_higher": 0.03, "net_spin_moment_mu_B": 2, "new_bonds_angstrom": {"Ga46–Ga218": 2.53, "Ga56–Ga218": 2.4, "Ga58–Ga218": 2.55, "Ga67–Ga218": 2.49}}], "r²SCAN": [{"eV_higher": 0.03, "net_spin_moment_mu_B": 2, "new_bonds_angstrom": {"Ga46–Ga218": 2.5, "Ga56–Ga218": 2.39, "Ga58–Ga218": 2.5, "Ga67–Ga218": 2.47}}]}}, {"charge": "−1", "formation_energy_eV": {"HSE06": 3.05, "HISS": 3.42, "r²SCAN": 2.63}, "in_HSE06": {"net_spin_moment_mu_B": 1, "atoms": [{"atom": "Ga218", "bonds_angstrom": {"Ga56": 2.388, "Ga46": 2.389, "Ga58": 2.45, "Ga67": 2.476}, "bond_angles_degrees": [99.6, 106.7, 109.6, 111.3, 112.2, 116.9], "iao_charge": -0.28}], "new_bonds_angstrom": {"Ga46–Ga218": 2.39, "Ga56–Ga218": 2.39, "Ga58–Ga218": 2.45, "Ga67–Ga218": 2.48}, "largest_move_of_a_host_atom_angstrom": {"within 5 Å": 0.14, "beyond": 0.06}, "hirshfeld_spins": {"Ga218": 0.21, "Ga67": 0.14, "Ga58": 0.11, "As62": 0.07}, "hyperfine_couplings_MHz": [{"atom": "Ga67", "isotope": "Ga-69", "isotropic": 467.4, "principal_values": [420.1, 424.3, 557.9]}, {"atom": "Ga58", "isotope": "Ga-69", "isotropic": 337.7, "principal_values": [300.6, 305.0, 407.5]}, {"atom": "As47", "isotope": "As-75", "isotropic": 86.8, "principal_values": [63.2, 65.8, 131.4]}, {"atom": "Ga218", "isotope": "Ga-69", "isotropic": -36.8, "principal_values": [-114.0, -109.4, 113.1]}], "localised_orbitals": [{"eV": 0.06, "spin": "up", "filling": 1.0, "share_on_the_near_atoms": 0.63, "largest_shares": {"Ga218": 0.16, "Ga46": 0.12, "As39": 0.05, "As31": 0.04}}, {"eV": 0.17, "spin": "down", "filling": 1.0, "share_on_the_near_atoms": 0.66, "largest_shares": {"Ga218": 0.17, "Ga46": 0.11, "Ga58": 0.05, "As39": 0.05}}, {"eV": 0.22, "spin": "up", "filling": 1.0, "share_on_the_near_atoms": 0.63, "largest_shares": {"Ga218": 0.15, "Ga58": 0.08, "Ga67": 0.08, "As62": 0.06}}, {"eV": 0.87, "spin": "down", "filling": 0.0, "share_on_the_near_atoms": 0.71, "largest_shares": {"Ga218": 0.18, "Ga67": 0.13, "Ga58": 0.1, "As62": 0.06}}], "included_correction_for_periodic_images_eV": 0.06, "near_atoms_angstrom": {"Ga218": [-0.02, -0.08, 0.1], "Ga56": [1.37, 1.86, 0.13], "Ga46": [-1.48, -0.07, -1.79], "Ga58": [1.35, -2.08, 0.43], "Ga67": [-1.47, -0.23, 2.11], "As47": [2.73, -2.06, -1.66], "As31": [-0.13, -0.08, -3.87], "As45": [2.79, 1.96, -1.88], "As55": [-0.04, 3.9, 0.24], "As39": [-2.93, 1.92, -1.77], "As79": [0.14, -0.13, 4.0], "As41": [-2.94, -2.06, -1.8], "As68": [2.85, 1.96, 2.12], "As62": [-2.88, 1.83, 2.26], "As60": [-0.06, -4.09, 0.28], "As70": [2.88, -2.16, 2.36], "As64": [-3.0, -2.13, 2.29]}}, "change of HSE06's formation energy in a cell of twice the area, eV": -0.01}, {"charge": "−2", "formation_energy_eV": {"HSE06": 3.73, "HISS": 4.25, "r²SCAN": 3.1}, "in_HSE06": {"net_spin_moment_mu_B": 0, "atoms": [{"atom": "Ga218", "bonds_angstrom": {"Ga58": 2.37, "Ga46": 2.372, "Ga56": 2.374, "Ga67": 2.376}, "bond_angles_degrees": [107.2, 107.6, 109.2, 109.3, 109.4, 114.2], "iao_charge": -0.39}], "new_bonds_angstrom": {"Ga46–Ga218": 2.37, "Ga56–Ga218": 2.37, "Ga58–Ga218": 2.37, "Ga67–Ga218": 2.38}, "largest_move_of_a_host_atom_angstrom": {"within 5 Å": 0.1, "beyond": 0.06}, "localised_orbitals": [{"eV": 0.27, "spin": "both", "filling": 1.0, "share_on_the_near_atoms": 0.7, "largest_shares": {"Ga218": 0.17, "Ga56": 0.16, "As45": 0.05, "Ga46": 0.04}}, {"eV": 0.41, "spin": "both", "filling": 1.0, "share_on_the_near_atoms": 0.68, "largest_shares": {"Ga218": 0.17, "Ga46": 0.13, "Ga67": 0.06, "As79": 0.05}}, {"eV": 0.51, "spin": "both", "filling": 1.0, "share_on_the_near_atoms": 0.68, "largest_shares": {"Ga218": 0.16, "Ga58": 0.1, "Ga67": 0.09, "As62": 0.05}}], "included_correction_for_periodic_images_eV": 0.23, "near_atoms_angstrom": {"Ga218": [-0.05, -0.12, 0.15], "Ga56": [1.3, 1.83, 0.16], "Ga46": [-1.43, -0.1, -1.78], "Ga58": [1.34, -2.03, 0.33], "Ga67": [-1.48, -0.1, 2.04], "As45": [2.77, 1.93, -1.86], "As39": [-2.91, 1.88, -1.75], "As47": [2.79, -2.12, -1.7], "As31": [-0.11, -0.1, -3.89], "As55": [-0.05, 3.9, 0.26], "As79": [0.11, -0.12, 4.0], "As41": [-2.93, -2.07, -1.79], "As68": [2.83, 1.95, 2.13], "As60": [-0.05, -4.08, 0.28], "As62": [-2.95, 1.88, 2.32], "As70": [2.86, -2.17, 2.31], "As64": [-2.99, -2.07, 2.3]}}, "change of HSE06's formation energy in a cell of twice the area, eV": -0.02}], "to_add_to_HSE06's_formation_energies_eV": {"with Ga from GaAs that is in equilibrium with the element As": 0.93, "with As from GaAs that is in equilibrium with the element Ga": -0.93}, "charges_tried_and_not_held": {"r²SCAN": {"+4": "a hole lay in the stack's own filled states, wholly or in part", "+3": "a hole lay in the stack's own filled states, wholly or in part"}}, "agreement_of_the_functionals": {"formation_energies_of_one_sign": "5 of 5"}, "run_times": ["r²SCAN relaxation in our DFT code, 21 runs (217 atoms): 143 to 1,071 s each on 16 vCPUs (AMD EPYC, AMD EPYC 9755, Intel Xeon, Intel Xeon 6975P-C).", "search of the defect's forms with the learned potential PET-MAD, 2 runs (217 atoms): 111 to 157 s each on 16 vCPUs (Intel Xeon).", "r²SCAN single point with a search for lower states in our DFT code, 5 runs (217 atoms): 190 to 510 s each on 32 vCPUs (AMD EPYC, Intel Xeon).", "r²SCAN rough single points on the proposed forms in our DFT code, 2 runs (217 atoms): 55 to 146 s each on 16 vCPUs (AMD EPYC).", "r²SCAN relaxation in our DFT code, 17 runs (217 atoms): 251 to 1,168 s each on 32 vCPUs (AMD EPYC, AMD EPYC 9755, Intel Xeon).", "relaxations with a learned potential, and not DFT, 9 runs (217 atoms): 4 to 8 s each on one shared H100.", "r²SCAN single point with a search for lower states in our DFT code (217 atoms): 30 s on one H100.", "HSE06 relaxation in our DFT code (217 atoms): 416 s on 32 vCPUs (AMD EPYC).", "HSE06 single point with a search for lower states in our DFT code, 12 runs (217 atoms): 63 to 175 s each on one H100.", "HSE06 relaxation in our DFT code, 11 runs (217 to 434 atoms): 23 to 289 s each on one H100.", "HISS single point with a search for lower states in our DFT code, 5 runs (217 atoms): 92 to 145 s each on one H100.", "HISS single point with a search for lower states in our DFT code (217 atoms): 97 s on one H200.", "TASK single point with a search for lower states in our DFT code, 5 runs (217 atoms): 19 to 31 s each on one H100.", "TASK single point with a search for lower states in our DFT code (217 atoms): 24 s on one H200.", "HSE06 relaxation in our DFT code (434 atoms): 2,775 s on 60 vCPUs (AMD EPYC)."]}